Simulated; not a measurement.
{"formula": "SrLa4In5", "space_group": "P4/mmm", "property": "electric field gradients and quadrupole couplings", "method": {"name": "r²SCAN", "program": "dft", "known_error": "In our tests on 74 crystals, 83 quadrupole couplings of various elements lay typically 10% from the measured ones, and within 25% four times in five, though small ones can be far off."}, "notes": ["The gradients are for atoms at rest. Vzz is the tensor's principal value of largest size. A coupling is the size of eQVzz/h, for the isotope's tabulated quadrupole moment Q (Stone, IAEA, INDC(NDS)-0833, 2021). A site's number counts its element's sites in the structure's order.", "Spin–orbit coupling is left out, which can move the gradients at and beside In. In our tests it moved some heavy elements' by next to nothing, and Bi's in Bi₂Se₃ by over half."], "caution": "Some of these results are doubtful; see the notes after them.", "values": {"sites": {"Sr": {"Vzz_1e21_V_per_m2": -1.02, "asymmetry": 0.0, "isotope": "87Sr", "quadrupole_coupling_size_MHz": 7.49, "highest_NQR_line_MHz": 1.25}, "La1": {"Vzz_1e21_V_per_m2": 2.44, "asymmetry": 0.0, "isotope": "139La", "quadrupole_coupling_size_MHz": 12.1, "highest_NQR_line_MHz": 2.6}, "La2": {"Vzz_1e21_V_per_m2": 0.72, "asymmetry": 0.0, "isotope": "139La", "quadrupole_coupling_size_MHz": 3.6, "highest_NQR_line_MHz": 0.772}, "In1": {"Vzz_1e21_V_per_m2": 1.16, "asymmetry": 0.0, "Vzz_axis": "along c", "isotope": "115In", "quadrupole_coupling_size_MHz": 21.7, "highest_NQR_line_MHz": 3.62}, "In2": {"Vzz_1e21_V_per_m2": 0.36, "asymmetry": 0.0, "Vzz_axis": "along c", "isotope": "115In", "quadrupole_coupling_size_MHz": 6.75, "highest_NQR_line_MHz": 1.13}, "In3": {"Vzz_1e21_V_per_m2": 1.17, "asymmetry": 0.0, "Vzz_axis": "along c", "isotope": "115In", "quadrupole_coupling_size_MHz": 21.9, "highest_NQR_line_MHz": 3.65}}}, "structure": {"cell": {"a": 3.981, "c": 19.869}, "sites": [["Sr", "1a", 0, 0, 0], ["La", "2g", 0, 0, 0.2015], ["La", "2g", 0, 0, 0.4012], ["In", "1d", 0.5, 0.5, 0.5], ["In", "2h", 0.5, 0.5, 0.1059], ["In", "2h", 0.5, 0.5, 0.3033]], "relaxed_in": "r²SCAN", "starting_structure": "a calculated one from the Alexandria database"}, "ground_state": {"method": "r²SCAN", "program": "dft", "energy_above_hull_meV_per_atom": 26, "magnetic_order": "none"}, "notes_on_the_results": {"notes": ["At In1, a coarser mesh of k-points changes the gradient by 12%.", "By Löwdin's projections, In1's p orbital along the axis of Vzz holds 0.71 electrons, and the two across it 0.72 each on average; In2's p orbital along the axis of Vzz holds 0.73 electrons, and the two across it 0.72 each on average; In3's p orbital along the axis of Vzz holds 0.70 electrons, and the two across it 0.73 each on average. These counts move charge from anions to cations, so they compare only between sites with like neighbours, and to about 0.03 electron. In our tests an imbalance of under 0.2 electron followed the gradient poorly.", "At Sr, La1 and La2, a coarser mesh of k-points may change the gradient by up to a quarter, or by 0.04 × 10²¹ V/m² where it is small."]}, "run_times": {"this_property": ["r²SCAN single point with electric field gradients, 2 runs (10 atoms): 12 s (576 k-points) and 24 s (1,350 k-points) on 16 vCPUs (AMD EPYC).", "r²SCAN single point (10 atoms, 324 k-points): 36 s on 4 vCPUs (AMD EPYC).", "Together these used 12 vCPU-minutes."]}}